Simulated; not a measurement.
{"material": "MgPd on GaSb(001)", "family": "metallic compounds on III–V and II–VI semiconductors", "design": {"semiconductor": "GaSb", "face": "(001)", "contact": "MgPd"}, "name": "MgPd on GaSb(001)", "semiconductor": "GaSb", "semiconductor_face": "(001)", "contact": "MgPd", "contact_structure": "relaxed from COD 1538006", "contact_space_group": "Pm-3m", "spin": "none, so any magnetic order is left out", "terminating_element": null, "segregated_element": null, "method": "Periodic cells of alternating semiconductor and contact, each with two interfaces and its own orientation of the contact, which takes the strain. The learned potential PET-MAD chose each cell's endings and arrangement. Our DFT code then relaxed all but the semiconductor's middle in r²SCAN (PAW, 480 eV). A barrier joins r²SCAN's Fermi level to the bulk's HSE06 band edges through the electrostatic potential in that middle, with spin–orbit coupling in the valence edge. It and the interface energy are means of the cell's two interfaces. The interface energy is against the bulk semiconductor and the strained contact, whose strain energy is the learned potential's, at the chemical potentials given, which are in the middle of any range that is left free, and against the pure element for any added atoms. That with no reservoir has each cell at the potentials that favour it least, of those that the two crystals allow. A relaxation has settled once its forces are under 0.12 eV/Å and the next step promises under 0.03 eV, or once they are under 0.35 eV/Å and two steps have gained under 0.03 eV.", "check_against_measurements": {"summary": "This method failed its comparison with measurements on such contacts. Against 47 published barriers of cleanly laid contacts on III–V crystals, nearly all pure metals and two on an antimony-covered face, it was 0.30 eV off (root mean square), and 0.19 eV too low on average. The difference between two contacts on one crystal was 0.22 eV off, which is worse than the 0.17 eV of predicting none, though the difference between two semiconductors under one metal did beat that. These compounds, the ordered alloys and interface energies are unchecked. So these values are this method's, and aren't known to be a real contact's.", "properties": {}}, "notes": ["every interface is clean and at 0 K; the search lets the outer 3 to 4 Å of each crystal mix, which for a reactive metal can take up most or all of the contact, as that may be only 11 Å thick", "the search is short and can miss the lowest arrangement, and the barriers have no image lowering or band bending", "the k-mesh is shifted to leave out the zone's centre, so states at a band's very edge aren't sampled; a negative barrier means that the Fermi level lies in the band, and its size is rough", "VASP supplied the band edges' small steps from the k-mesh to the true extrema, and the spin–orbit shift"], "caution": "Some of these results are doubtful; see the notes after them.", "electron_barrier_eV": 0.27, "hole_barrier_eV": 0.26, "hse06_band_gap_eV": 0.54, "interface_energy_J_per_m2": 0.56, "interface_energy_with_no_reservoir_J_per_m2": 0.75, "values_are": "means over the cells", "cells_without_a_result": 0, "barrier_standard_error_eV": 0.08, "barrier_standard_error_is": "from the difference between a cell's two interfaces", "chemical_potentials_against_the_elements_eV": {"Ga": -0.23, "Sb": -0.23, "Mg": -0.72, "Pd": -0.72}, "cells": [{"contact_face": "(100)", "contact_strains_percent": [-2.8, -2.8], "area_angstrom2": 37.6, "formula": "Ga15Mg18Pd17Sb14", "electron_barrier_eV": 0.31, "hole_barrier_eV": 0.23, "interface_energy_J_per_m2": 0.44, "rough_electron_barriers_at_the_semiconductors_upper_and_lower_faces_from_the_field_in_its_middle_eV": [0.09, 0.52], "k_mesh": [4, 4, 1], "largest_force_eV_per_angstrom": 0.037, "relaxation_settled": true, "thickest_mixed_layer_angstrom": 1.6, "contact_atoms": 35, "contact_atoms_over_3.6_angstrom_from_the_semiconductors": 18, "structure_from_the_learned_potential": {"lattice_angstrom": [[4.336, 4.336, 0.0], [-4.336, 4.336, 0.0], [0.291, -2.174, 36.723]], "species": ["Pd", "Pd", "Pd", "Pd", "Ga", "Mg", "Mg", "Mg", "Pd", "Ga", "Sb", "Sb", "Ga", "Ga", "Sb", "Sb", "Ga", "Ga", "Sb", "Sb", "Ga", "Ga", "Sb", "Sb", "Ga", "Ga", "Sb", "Sb", "Ga", "Ga", "Sb", "Sb", "Ga", "Ga", "Sb", "Sb", "Mg", "Mg", "Mg", "Ga", "Pd", "Pd", "Pd", "Pd", "Mg", "Mg", "Mg", "Mg", "Pd", "Pd", "Pd", "Pd", "Mg", "Mg", "Mg", "Mg", "Pd", "Pd", "Pd", "Pd", "Mg", "Mg", "Mg", "Mg"], "cartesian_positions_angstrom": [[4.049, 4.365, -14.688], [-0.284, 4.314, -14.689], [1.908, 6.507, -14.666], [1.853, 2.171, -14.545], [-0.221, 6.508, -13.274], [1.879, 4.328, -13.042], [-2.458, 4.351, -13.043], [-0.34, 2.172, -12.946], [1.676, 6.507, -11.596], [-1.705, 6.506, -11.241], [-2.157, 4.2, -10.001], [2.176, 4.477, -9.998], [0.015, 4.304, -8.445], [0.016, 0.033, -8.446], [0.004, 2.168, -6.882], [-0.006, 6.505, -6.924], [-2.168, 2.168, -5.366], [2.168, 2.168, -5.366], [-2.168, 4.336, -3.833], [2.168, 4.336, -3.833], [0.0, 0.0, -2.3], [0.0, 4.336, -2.3], [0.0, 2.168, -0.766], [0.0, 6.504, -0.766], [-2.168, 2.168, 0.766], [2.168, 2.168, 0.766], [-2.168, 4.336, 2.3], [2.168, 4.336, 2.3], [0.0, 0.0, 3.833], [0.0, 4.336, 3.833], [0.0, 2.168, 5.366], [0.0, 6.504, 5.366], [-2.168, 2.165, 6.897], [2.168, 2.164, 6.897], [2.215, 4.333, 8.496], [-2.203, 4.333, 8.498], [0.009, 4.336, 10.438], [-2.159, 6.503, 10.519], [2.179, 6.502, 10.518], [0.013, 0.0, 10.56], [0.012, 2.126, 12.061], [0.011, 6.545, 12.06], [-2.158, 4.334, 12.162], [2.182, 4.334, 12.157], [-2.157, 6.503, 13.796], [0.012, 4.336, 13.765], [-4.325, 4.335, 13.819], [-2.157, 2.166, 13.795], [2.176, 4.334, 15.46], [0.012, 6.497, 15.448], [0.012, 2.171, 15.448], [-2.152, 4.334, 15.458], [-2.156, 6.508, 17.095], [0.017, 4.335, 17.094], [-4.329, 4.335, 17.094], [-2.156, 2.162, 17.095], [2.176, 4.334, 18.77], [0.013, 6.498, 18.733], [0.013, 2.17, 18.734], [-2.152, 4.335, 18.718], [-2.157, 6.486, 20.393], [-0.01, 4.335, 20.401], [-4.306, 4.334, 20.369], [-2.158, 2.184, 20.393]]}, "structure_relaxed_in_r2scan": {"lattice_angstrom": [[4.336, 4.336, 0.0], [-4.336, 4.336, 0.0], [0.301, -2.178, 36.698]], "species": ["Pd", "Pd", "Pd", "Pd", "Ga", "Mg", "Mg", "Mg", "Pd", "Ga", "Sb", "Sb", "Ga", "Ga", "Sb", "Sb", "Ga", "Ga", "Sb", "Sb", "Ga", "Ga", "Sb", "Sb", "Ga", "Ga", "Sb", "Sb", "Ga", "Ga", "Sb", "Sb", "Ga", "Ga", "Sb", "Sb", "Mg", "Mg", "Mg", "Ga", "Pd", "Pd", "Pd", "Pd", "Mg", "Mg", "Mg", "Mg", "Pd", "Pd", "Pd", "Pd", "Mg", "Mg", "Mg", "Mg", "Pd", "Pd", "Pd", "Pd", "Mg", "Mg", "Mg", "Mg"], "cartesian_positions_angstrom": [[4.039, 4.351, -14.665], [-0.297, 4.332, -14.662], [1.896, 6.508, -14.634], [1.84, 2.172, -14.538], [-0.227, 6.51, -13.208], [1.874, 4.326, -13.0], [-2.464, 4.353, -13.0], [-0.342, 2.172, -12.886], [1.686, 6.506, -11.574], [-1.691, 6.506, -11.204], [-2.159, 4.224, -9.971], [2.175, 4.451, -9.971], [0.016, 4.303, -8.43], [0.016, 0.032, -8.431], [0.005, 2.168, -6.869], [-0.003, 6.504, -6.917], [-2.168, 2.168, -5.366], [2.168, 2.168, -5.366], [-2.168, 4.336, -3.833], [2.168, 4.336, -3.833], [0.0, 0.0, -2.3], [0.0, 4.336, -2.3], [0.0, 2.168, -0.766], [0.0, 6.504, -0.766], [-2.168, 2.168, 0.766], [2.168, 2.168, 0.766], [-2.168, 4.336, 2.3], [2.168, 4.336, 2.3], [0.0, 0.0, 3.833], [0.0, 4.336, 3.833], [0.0, 2.168, 5.366], [0.0, 6.504, 5.366], [-2.168, 2.166, 6.883], [2.169, 2.167, 6.882], [2.216, 4.336, 8.49], [-2.21, 4.337, 8.489], [0.005, 4.334, 10.44], [-2.164, 6.502, 10.519], [2.174, 6.502, 10.518], [0.006, -0.002, 10.463], [0.005, 2.102, 12.072], [0.005, 6.567, 12.071], [-2.191, 4.333, 12.155], [2.207, 4.334, 12.15], [-2.16, 6.502, 13.806], [0.009, 4.335, 13.751], [-4.328, 4.335, 13.845], [-2.16, 2.165, 13.806], [2.167, 4.334, 15.47], [0.008, 6.493, 15.432], [0.008, 2.177, 15.431], [-2.146, 4.333, 15.463], [-2.158, 6.504, 17.095], [0.014, 4.334, 17.094], [-4.329, 4.336, 17.091], [-2.157, 2.161, 17.096], [2.175, 4.333, 18.766], [0.01, 6.497, 18.714], [0.011, 2.171, 18.712], [-2.151, 4.333, 18.73], [-2.158, 6.49, 20.38], [-0.003, 4.333, 20.384], [-4.315, 4.334, 20.362], [-2.157, 2.173, 20.38]]}}, {"contact_face": "(110)", "contact_strains_percent": [3.1, -2.8], "area_angstrom2": 56.4, "formula": "Ga23Mg24Pd24Sb24", "electron_barrier_eV": 0.14, "hole_barrier_eV": 0.4, "interface_energy_J_per_m2": 0.55, "k_mesh": [6, 4, 1], "largest_force_eV_per_angstrom": 0.024, "relaxation_settled": true, "thickest_mixed_layer_angstrom": 2.2, "contact_atoms": 48, "contact_atoms_over_3.6_angstrom_from_the_semiconductors": 25, "structure_from_the_learned_potential": {"lattice_angstrom": [[4.336, 4.336, 0.0], [-8.672, 4.336, 0.0], [-0.605, 0.266, 37.472]], "species": ["Mg", "Mg", "Mg", "Mg", "Pd", "Pd", "Pd", "Pd", "Ga", "Ga", "Pd", "Pd", "Pd", "Mg", "Mg", "Pd", "Mg", "Sb", "Sb", "Sb", "Ga", "Ga", "Ga", "Sb", "Sb", "Sb", "Ga", "Ga", "Ga", "Sb", "Sb", "Sb", "Ga", "Ga", "Ga", "Sb", "Sb", "Sb", "Ga", "Ga", "Ga", "Sb", "Sb", "Sb", "Ga", "Ga", "Ga", "Sb", "Sb", "Sb", "Ga", "Ga", "Ga", "Sb", "Sb", "Sb", "Ga", "Ga", "Ga", "Sb", "Sb", "Sb", "Mg", "Pd", "Mg", "Mg", "Pd", "Pd", "Pd", "Mg", "Mg", "Pd", "Mg", "Mg", "Pd", "Pd", "Pd", "Mg", "Mg", "Mg", "Mg", "Mg", "Mg", "Pd", "Pd", "Pd", "Pd", "Mg", "Mg", "Mg", "Mg", "Pd", "Pd", "Pd", "Pd"], "cartesian_positions_angstrom": [[-4.318, 6.478, -14.66], [-6.488, 4.31, -14.655], [1.132, 5.392, -14.462], [-1.092, 3.248, -14.463], [1.602, 2.666, -14.505], [-1.568, 5.959, -14.525], [-0.514, 0.561, -14.47], [-3.791, 3.728, -14.502], [2.791, 3.658, -12.52], [-2.768, 4.957, -12.542], [-5.387, 5.396, -12.438], [-3.264, 7.554, -12.437], [0.057, 4.316, -12.282], [0.559, 1.622, -12.165], [-4.885, 2.663, -12.178], [-2.166, 2.202, -12.049], [-4.341, 6.499, -10.25], [-6.493, 4.319, -10.122], [2.112, 4.654, -10.094], [-2.12, 4.059, -10.068], [-0.011, 0.151, -8.495], [-4.324, 4.184, -8.473], [0.004, 4.338, -8.479], [-4.337, 6.506, -6.992], [0.018, 2.215, -6.883], [-0.016, 6.453, -6.875], [-2.168, 2.168, -5.366], [-2.168, 6.504, -5.366], [2.168, 2.168, -5.366], [-2.168, 4.336, -3.833], [-6.504, 4.336, -3.833], [2.168, 4.336, -3.833], [4.336, 4.336, -2.3], [0.0, 4.336, -2.3], [-4.336, 4.336, -2.3], [0.0, 2.168, -0.766], [0.0, 6.504, -0.766], [-4.336, 6.504, -0.766], [-2.168, 6.504, 0.766], [2.168, 2.168, 0.766], [-2.168, 2.168, 0.766], [-6.504, 4.336, 2.3], [2.168, 4.336, 2.3], [-2.168, 4.336, 2.3], [0.0, 4.336, 3.833], [-4.336, 4.336, 3.833], [0.0, 0.0, 3.833], [0.0, 6.504, 5.366], [-4.336, 6.504, 5.366], [0.0, 2.168, 5.366], [2.164, 2.242, 6.89], [-2.166, 2.118, 6.913], [-2.169, 6.487, 6.896], [-6.449, 4.388, 8.342], [-2.186, 4.29, 8.413], [2.159, 4.332, 8.572], [-8.481, 4.341, 9.969], [-4.35, 4.335, 9.944], [-0.165, 4.378, 10.107], [-3.99, 6.453, 11.488], [-0.419, 6.638, 11.634], [-0.136, 2.097, 11.696], [2.241, 3.968, 11.825], [-2.271, 6.276, 13.639], [-7.121, 4.62, 13.794], [-1.751, 3.551, 13.852], [-4.425, 4.019, 13.897], [1.005, 2.962, 14.018], [-1.139, 0.864, 14.018], [0.535, 5.628, 14.086], [-4.995, 6.79, 14.078], [-0.636, 4.57, 16.2], [-3.31, 5.155, 16.084], [-5.478, 2.94, 16.094], [-3.816, 7.881, 16.155], [-6.046, 5.628, 16.158], [-2.744, 2.459, 16.229], [2.115, 4.057, 16.235], [-0.058, 1.894, 16.257], [-4.924, 6.749, 18.369], [0.486, 5.673, 18.45], [-7.091, 4.577, 18.409], [-1.68, 3.511, 18.489], [-4.382, 4.046, 18.372], [1.039, 2.965, 18.481], [-2.22, 6.203, 18.375], [-1.14, 0.791, 18.479], [2.118, 4.048, 20.721], [-5.456, 2.952, 20.638], [-0.059, 1.876, 20.694], [-3.295, 5.117, 20.67], [-6.006, 5.67, 20.606], [-0.586, 4.588, 20.745], [-3.84, 7.822, 20.602], [-2.762, 2.414, 20.743]]}, "structure_relaxed_in_r2scan": {"lattice_angstrom": [[4.336, 4.336, 0.0], [-8.672, 4.336, 0.0], [-0.602, 0.277, 37.489]], "species": ["Mg", "Mg", "Mg", "Mg", "Pd", "Pd", "Pd", "Pd", "Ga", "Ga", "Pd", "Pd", "Pd", "Mg", "Mg", "Pd", "Mg", "Sb", "Sb", "Sb", "Ga", "Ga", "Ga", "Sb", "Sb", "Sb", "Ga", "Ga", "Ga", "Sb", "Sb", "Sb", "Ga", "Ga", "Ga", "Sb", "Sb", "Sb", "Ga", "Ga", "Ga", "Sb", "Sb", "Sb", "Ga", "Ga", "Ga", "Sb", "Sb", "Sb", "Ga", "Ga", "Ga", "Sb", "Sb", "Sb", "Ga", "Ga", "Ga", "Sb", "Sb", "Sb", "Mg", "Pd", "Mg", "Mg", "Pd", "Pd", "Pd", "Mg", "Mg", "Pd", "Mg", "Mg", "Pd", "Pd", "Pd", "Mg", "Mg", "Mg", "Mg", "Mg", "Mg", "Pd", "Pd", "Pd", "Pd", "Mg", "Mg", "Mg", "Mg", "Pd", "Pd", "Pd", "Pd"], "cartesian_positions_angstrom": [[-4.324, 6.475, -14.671], [-6.494, 4.31, -14.685], [1.108, 5.397, -14.457], [-1.088, 3.242, -14.464], [1.606, 2.663, -14.509], [-1.591, 5.967, -14.541], [-0.536, 0.556, -14.472], [-3.791, 3.74, -14.498], [2.762, 3.672, -12.504], [-2.736, 4.944, -12.53], [-5.405, 5.41, -12.475], [-3.259, 7.547, -12.483], [0.032, 4.318, -12.249], [0.55, 1.617, -12.194], [-4.888, 2.671, -12.209], [-2.17, 2.197, -12.04], [-4.328, 6.494, -10.299], [-6.498, 4.326, -10.107], [2.161, 4.651, -10.074], [-2.162, 4.063, -10.052], [0.017, 0.139, -8.458], [-4.355, 4.194, -8.443], [0.005, 4.335, -8.507], [-4.336, 6.504, -6.952], [0.018, 2.224, -6.873], [-0.014, 6.44, -6.868], [-2.168, 2.168, -5.366], [-2.168, 6.504, -5.366], [2.168, 2.168, -5.366], [-2.168, 4.336, -3.833], [-6.504, 4.336, -3.833], [2.168, 4.336, -3.833], [4.336, 4.336, -2.3], [0.0, 4.336, -2.3], [-4.336, 4.336, -2.3], [0.0, 2.168, -0.766], [0.0, 6.504, -0.766], [-4.336, 6.504, -0.766], [-2.168, 6.504, 0.766], [2.168, 2.168, 0.766], [-2.168, 2.168, 0.766], [-6.504, 4.336, 2.3], [2.168, 4.336, 2.3], [-2.168, 4.336, 2.3], [0.0, 4.336, 3.833], [-4.336, 4.336, 3.833], [0.0, 0.0, 3.833], [0.0, 6.504, 5.366], [-4.336, 6.504, 5.366], [0.0, 2.168, 5.366], [2.165, 2.242, 6.885], [-2.165, 2.122, 6.904], [-2.17, 6.493, 6.898], [-6.454, 4.395, 8.338], [-2.195, 4.29, 8.403], [2.15, 4.339, 8.545], [-8.505, 4.36, 9.953], [-4.357, 4.332, 9.951], [-0.164, 4.363, 10.085], [-3.946, 6.471, 11.478], [-0.454, 6.62, 11.621], [-0.156, 2.105, 11.662], [2.24, 3.945, 11.85], [-2.268, 6.269, 13.659], [-7.123, 4.601, 13.853], [-1.752, 3.557, 13.909], [-4.423, 4.023, 13.871], [1.012, 2.928, 14.015], [-1.166, 0.883, 14.016], [0.518, 5.636, 14.101], [-4.984, 6.781, 14.073], [-0.63, 4.567, 16.218], [-3.309, 5.15, 16.088], [-5.469, 2.935, 16.111], [-3.808, 7.871, 16.154], [-6.048, 5.625, 16.157], [-2.743, 2.45, 16.228], [2.115, 4.054, 16.227], [-0.065, 1.886, 16.274], [-4.919, 6.744, 18.369], [0.494, 5.673, 18.456], [-7.085, 4.571, 18.427], [-1.683, 3.502, 18.5], [-4.379, 4.047, 18.381], [1.039, 2.964, 18.472], [-2.214, 6.194, 18.386], [-1.13, 0.774, 18.485], [2.115, 4.051, 20.722], [-5.45, 2.956, 20.641], [-0.061, 1.878, 20.694], [-3.297, 5.112, 20.674], [-5.997, 5.682, 20.616], [-0.584, 4.589, 20.771], [-3.844, 7.811, 20.62], [-2.761, 2.412, 20.76]]}}, {"contact_face": "(100)", "contact_strains_percent": [2.5, 2.5], "area_angstrom2": 94.0, "formula": "Ga39Mg36Pd41Sb40", "electron_barrier_eV": 0.37, "hole_barrier_eV": 0.16, "interface_energy_J_per_m2": 0.7, "rough_electron_barriers_at_the_semiconductors_upper_and_lower_faces_from_the_field_in_its_middle_eV": [0.25, 0.5], "k_mesh": [4, 4, 1], "largest_force_eV_per_angstrom": 0.062, "relaxation_settled": true, "thickest_mixed_layer_angstrom": 0.0, "contact_atoms": 77, "contact_atoms_over_3.6_angstrom_from_the_semiconductors": 45, "structure_from_the_learned_potential": {"lattice_angstrom": [[4.336, 8.672, 0.0], [-8.672, 4.336, 0.0], [0.1, -2.637, 36.93]], "species": ["Pd", "Pd", "Pd", "Pd", "Pd", "Pd", "Pd", "Pd", "Pd", "Mg", "Mg", "Mg", "Mg", "Mg", "Mg", "Mg", "Mg", "Mg", "Pd", "Pd", "Pd", "Pd", "Pd", "Sb", "Sb", "Sb", "Sb", "Sb", "Ga", "Ga", "Ga", "Ga", "Ga", "Sb", "Sb", "Sb", "Sb", "Sb", "Ga", "Ga", "Ga", "Ga", "Ga", "Sb", "Sb", "Sb", "Sb", "Sb", "Ga", "Ga", "Ga", "Ga", "Ga", "Sb", "Sb", "Sb", "Sb", "Sb", "Ga", "Ga", "Ga", "Ga", "Ga", "Sb", "Sb", "Sb", "Sb", "Sb", "Ga", "Ga", "Ga", "Ga", "Ga", "Sb", "Sb", "Sb", "Sb", "Sb", "Ga", "Ga", "Ga", "Ga", "Ga", "Sb", "Sb", "Sb", "Sb", "Sb", "Sb", "Ga", "Ga", "Ga", "Ga", "Sb", "Sb", "Sb", "Sb", "Ga", "Ga", "Ga", "Ga", "Ga", "Pd", "Pd", "Pd", "Pd", "Pd", "Pd", "Pd", "Pd", "Pd", "Mg", "Mg", "Mg", "Mg", "Mg", "Mg", "Mg", "Mg", "Mg", "Pd", "Pd", "Pd", "Pd", "Pd", "Pd", "Pd", "Pd", "Pd", "Mg", "Mg", "Mg", "Mg", "Mg", "Mg", "Mg", "Mg", "Mg", "Pd", "Pd", "Pd", "Pd", "Pd", "Pd", "Pd", "Pd", "Pd", "Mg", "Mg", "Mg", "Mg", "Mg", "Mg", "Mg", "Mg", "Mg"], "cartesian_positions_angstrom": [[2.861, 7.938, -14.109], [1.491, 5.085, -14.106], [-2.935, 3.666, -14.102], [-5.719, 5.018, -14.101], [-2.914, 10.894, -14.074], [-1.404, 6.466, -14.072], [0.01, 2.178, -14.04], [0.076, 9.404, -14.023], [-4.392, 7.954, -14.023], [-2.16, 8.679, -12.632], [-8.048, 4.356, -12.526], [-0.611, 4.333, -12.523], [-5.019, 2.888, -12.47], [-5.072, 10.219, -12.454], [-3.634, 5.799, -12.468], [0.751, 7.139, -12.45], [-2.159, 1.637, -12.454], [-6.495, 7.049, -12.454], [-2.73, 10.815, -11.102], [-1.589, 6.551, -11.094], [0.054, 9.212, -11.035], [-4.373, 8.148, -11.037], [0.01, 2.176, -10.822], [1.8, 4.565, -10.257], [2.549, 8.454, -10.257], [-6.481, 4.575, -10.087], [-2.186, 4.116, -10.091], [-2.161, 8.688, -9.614], [-4.644, 8.65, -8.478], [0.317, 8.695, -8.477], [-4.333, 4.338, -8.471], [-0.131, 4.312, -8.404], [-8.53, 4.357, -8.398], [0.015, 10.843, -6.917], [-4.35, 6.504, -6.916], [-4.354, 10.819, -6.921], [0.0, 2.168, -6.862], [0.02, 6.525, -6.923], [2.168, 6.504, -5.366], [-2.168, 2.168, -5.366], [-2.168, 6.504, -5.366], [-2.168, 10.84, -5.366], [-6.504, 6.504, -5.366], [2.168, 8.672, -3.833], [-2.168, 4.336, -3.833], [-2.168, 8.672, -3.833], [-6.504, 4.336, -3.833], [-6.504, 8.672, -3.833], [-4.336, 8.672, -2.3], [0.0, 0.0, -2.3], [0.0, 4.336, -2.3], [0.0, 8.672, -2.3], [-4.336, 4.336, -2.3], [-4.336, 10.84, -0.766], [0.0, 2.168, -0.766], [0.0, 6.504, -0.766], [0.0, 10.84, -0.766], [-4.336, 6.504, -0.766], [-2.168, 6.504, 0.766], [-2.168, 10.84, 0.766], [-6.504, 6.504, 0.766], [2.168, 6.504, 0.766], [-2.168, 2.168, 0.766], [-2.168, 8.672, 2.3], [-6.504, 4.336, 2.3], [-6.504, 8.672, 2.3], [2.168, 8.672, 2.3], [-2.168, 4.336, 2.3], [0.0, 4.336, 3.833], [0.0, 8.672, 3.833], [-4.336, 4.336, 3.833], [-4.336, 8.672, 3.833], [0.0, 0.0, 3.833], [0.0, 6.504, 5.366], [0.0, 10.84, 5.366], [-4.336, 6.504, 5.366], [-4.336, 10.84, 5.366], [0.0, 2.168, 5.366], [-6.486, 6.482, 6.96], [2.133, 6.52, 6.899], [-2.136, 2.148, 6.9], [-2.168, 6.402, 6.893], [-2.179, 10.892, 6.862], [-2.307, 8.673, 8.31], [2.163, 4.384, 8.457], [-2.174, 4.269, 8.505], [2.322, 8.665, 8.496], [-6.55, 4.268, 8.569], [-0.097, 9.472, 9.856], [-4.33, 9.407, 9.887], [-4.35, 3.582, 9.954], [0.012, 4.279, 10.054], [-4.286, 12.114, 10.241], [-0.614, 1.998, 11.866], [-4.868, 7.52, 11.948], [-1.922, 6.106, 11.96], [2.162, 7.398, 12.159], [-5.932, 4.513, 12.202], [-3.522, 10.246, 12.255], [-3.615, 3.26, 12.349], [0.759, 4.583, 12.396], [-0.544, 8.823, 12.419], [-3.927, 12.686, 12.811], [-6.986, 6.644, 13.401], [1.608, 9.827, 13.466], [-1.426, 10.928, 13.544], [-5.75, 9.534, 13.584], [-1.517, 3.961, 13.642], [-2.749, 8.223, 13.638], [-4.074, 5.513, 13.677], [0.038, 6.659, 13.762], [-0.545, 1.683, 15.07], [-6.395, 4.56, 15.13], [2.322, 7.524, 15.158], [-3.563, 10.431, 15.171], [-3.578, 3.156, 15.227], [-4.967, 7.51, 15.237], [0.82, 4.507, 15.25], [-0.562, 8.952, 15.259], [-2.051, 6.068, 15.317], [1.622, 9.673, 16.692], [-5.686, 9.684, 16.712], [-1.355, 3.833, 16.733], [-2.78, 8.253, 16.748], [-4.248, 5.332, 16.745], [0.152, 6.754, 16.751], [-7.114, 6.704, 16.714], [-1.386, 11.098, 16.725], [-4.219, 12.573, 16.745], [-4.953, 7.503, 18.262], [-2.054, 6.044, 18.282], [0.829, 4.574, 18.261], [-6.387, 4.582, 18.267], [-3.522, 3.15, 18.258], [-0.602, 1.711, 18.252], [-3.524, 10.39, 18.263], [-0.589, 8.932, 18.259], [2.287, 7.507, 18.256], [-5.689, 9.668, 19.77], [-2.781, 8.228, 19.789], [0.133, 6.756, 19.801], [-7.105, 6.75, 19.773], [-4.239, 5.328, 19.804], [-1.339, 3.861, 19.792], [-4.224, 12.554, 19.815], [-1.339, 11.081, 19.778], [1.56, 9.674, 19.77], [-4.936, 7.494, 21.336], [-2.057, 6.044, 21.334], [0.818, 4.59, 21.336], [-6.396, 4.576, 21.35], [-3.504, 3.186, 21.336], [-0.607, 1.699, 21.336], [-3.513, 10.389, 21.336], [-0.613, 8.896, 21.333], [2.282, 7.509, 21.347]]}, "structure_relaxed_in_r2scan": {"lattice_angstrom": [[4.336, 8.672, 0.0], [-8.672, 4.336, 0.0], [0.126, -2.616, 37.046]], "species": ["Pd", "Pd", "Pd", "Pd", "Pd", "Pd", "Pd", "Pd", "Pd", "Mg", "Mg", "Mg", "Mg", "Mg", "Mg", "Mg", "Mg", "Mg", "Pd", "Pd", "Pd", "Pd", "Pd", "Sb", "Sb", "Sb", "Sb", "Sb", "Ga", "Ga", "Ga", "Ga", "Ga", "Sb", "Sb", "Sb", "Sb", "Sb", "Ga", "Ga", "Ga", "Ga", "Ga", "Sb", "Sb", "Sb", "Sb", "Sb", "Ga", "Ga", "Ga", "Ga", "Ga", "Sb", "Sb", "Sb", "Sb", "Sb", "Ga", "Ga", "Ga", "Ga", "Ga", "Sb", "Sb", "Sb", "Sb", "Sb", "Ga", "Ga", "Ga", "Ga", "Ga", "Sb", "Sb", "Sb", "Sb", "Sb", "Ga", "Ga", "Ga", "Ga", "Ga", "Sb", "Sb", "Sb", "Sb", "Sb", "Sb", "Ga", "Ga", "Ga", "Ga", "Sb", "Sb", "Sb", "Sb", "Ga", "Ga", "Ga", "Ga", "Ga", "Pd", "Pd", "Pd", "Pd", "Pd", "Pd", "Pd", "Pd", "Pd", "Mg", "Mg", "Mg", "Mg", "Mg", "Mg", "Mg", "Mg", "Mg", "Pd", "Pd", "Pd", "Pd", "Pd", "Pd", "Pd", "Pd", "Pd", "Mg", "Mg", "Mg", "Mg", "Mg", "Mg", "Mg", "Mg", "Mg", "Pd", "Pd", "Pd", "Pd", "Pd", "Pd", "Pd", "Pd", "Pd", "Mg", "Mg", "Mg", "Mg", "Mg", "Mg", "Mg", "Mg", "Mg"], "cartesian_positions_angstrom": [[2.845, 7.921, -14.163], [1.448, 5.081, -14.163], [-2.971, 3.647, -14.143], [-5.741, 5.022, -14.143], [-2.955, 10.865, -14.118], [-1.419, 6.471, -14.109], [-0.01, 2.168, -14.082], [0.043, 9.378, -14.047], [-4.405, 7.956, -14.048], [-2.181, 8.674, -12.617], [-8.053, 4.344, -12.541], [-0.65, 4.322, -12.539], [-5.082, 2.861, -12.512], [-5.104, 10.192, -12.491], [-3.623, 5.801, -12.507], [0.736, 7.139, -12.482], [-2.185, 1.627, -12.498], [-6.515, 7.048, -12.494], [-2.795, 10.8, -11.099], [-1.574, 6.548, -11.11], [0.052, 9.208, -11.032], [-4.4, 8.13, -11.031], [-0.015, 2.165, -10.849], [1.732, 4.496, -10.276], [2.591, 8.507, -10.281], [-6.562, 4.53, -10.021], [-2.108, 4.158, -10.012], [-2.171, 8.668, -9.579], [-4.688, 8.62, -8.505], [0.337, 8.72, -8.505], [-4.337, 4.336, -8.51], [-0.096, 4.35, -8.318], [-8.579, 4.318, -8.33], [0.014, 10.854, -6.928], [-4.351, 6.489, -6.926], [-4.363, 10.765, -6.908], [0.0, 2.163, -6.838], [0.028, 6.577, -6.904], [2.168, 6.504, -5.366], [-2.168, 2.168, -5.366], [-2.168, 6.504, -5.366], [-2.168, 10.84, -5.366], [-6.504, 6.504, -5.366], [2.168, 8.672, -3.833], [-2.168, 4.336, -3.833], [-2.168, 8.672, -3.833], [-6.504, 4.336, -3.833], [-6.504, 8.672, -3.833], [-4.336, 8.672, -2.3], [0.0, 0.0, -2.3], [0.0, 4.336, -2.3], [0.0, 8.672, -2.3], [-4.336, 4.336, -2.3], [-4.336, 10.84, -0.766], [0.0, 2.168, -0.766], [0.0, 6.504, -0.766], [0.0, 10.84, -0.766], [-4.336, 6.504, -0.766], [-2.168, 6.504, 0.766], [-2.168, 10.84, 0.766], [-6.504, 6.504, 0.766], [2.168, 6.504, 0.766], [-2.168, 2.168, 0.766], [-2.168, 8.672, 2.3], [-6.504, 4.336, 2.3], [-6.504, 8.672, 2.3], [2.168, 8.672, 2.3], [-2.168, 4.336, 2.3], [0.0, 4.336, 3.833], [0.0, 8.672, 3.833], [-4.336, 4.336, 3.833], [-4.336, 8.672, 3.833], [0.0, 0.0, 3.833], [0.0, 6.504, 5.366], [0.0, 10.84, 5.366], [-4.336, 6.504, 5.366], [-4.336, 10.84, 5.366], [0.0, 2.168, 5.366], [-6.476, 6.447, 6.958], [2.141, 6.505, 6.882], [-2.13, 2.145, 6.884], [-2.167, 6.4, 6.879], [-2.178, 10.884, 6.863], [-2.311, 8.659, 8.292], [2.217, 4.36, 8.42], [-2.122, 4.264, 8.46], [2.374, 8.645, 8.458], [-6.485, 4.242, 8.59], [-0.048, 9.403, 9.773], [-4.32, 9.366, 9.918], [-4.243, 3.522, 9.911], [0.068, 4.282, 9.994], [-4.246, 12.2, 10.265], [-0.662, 1.955, 11.817], [-4.948, 7.429, 11.967], [-1.983, 6.104, 11.974], [2.147, 7.408, 12.17], [-5.983, 4.683, 12.389], [-3.583, 10.249, 12.264], [-3.637, 3.322, 12.315], [0.704, 4.695, 12.327], [-0.61, 8.88, 12.365], [-3.933, 12.687, 12.857], [-7.232, 6.826, 13.478], [1.51, 9.851, 13.426], [-1.455, 10.997, 13.499], [-5.75, 9.506, 13.546], [-1.44, 3.914, 13.634], [-2.799, 8.216, 13.627], [-4.02, 5.468, 13.768], [-0.026, 6.738, 13.749], [-0.618, 1.652, 15.075], [-6.437, 4.609, 15.18], [2.296, 7.524, 15.149], [-3.569, 10.447, 15.164], [-3.579, 3.156, 15.213], [-5.0, 7.508, 15.225], [0.804, 4.576, 15.245], [-0.6, 8.986, 15.234], [-2.03, 6.069, 15.336], [1.583, 9.676, 16.731], [-5.682, 9.694, 16.737], [-1.353, 3.825, 16.754], [-2.805, 8.262, 16.755], [-4.247, 5.344, 16.773], [0.137, 6.796, 16.784], [-7.155, 6.749, 16.738], [-1.39, 11.117, 16.759], [-4.24, 12.575, 16.767], [-4.971, 7.504, 18.283], [-2.056, 6.05, 18.31], [0.825, 4.604, 18.288], [-6.394, 4.607, 18.298], [-3.522, 3.165, 18.284], [-0.623, 1.706, 18.289], [-3.526, 10.4, 18.294], [-0.614, 8.946, 18.286], [2.281, 7.515, 18.292], [-5.68, 9.672, 19.82], [-2.796, 8.228, 19.828], [0.122, 6.777, 19.848], [-7.132, 6.768, 19.819], [-4.232, 5.333, 19.846], [-1.334, 3.871, 19.838], [-4.22, 12.56, 19.837], [-1.333, 11.102, 19.834], [1.533, 9.68, 19.828], [-4.944, 7.491, 21.392], [-2.059, 6.053, 21.415], [0.818, 4.611, 21.395], [-6.396, 4.598, 21.418], [-3.491, 3.204, 21.405], [-0.623, 1.699, 21.403], [-3.508, 10.4, 21.402], [-0.632, 8.901, 21.406], [2.288, 7.516, 21.412]]}}], "notes_on_the_results": {"notes": ["at electron barriers under 0.20 eV the Fermi level is inside r²SCAN's own conduction band, whose electrons may hold the barrier up", "in 2 of its 3 cells the two crystals have mixed, so the interface isn't abrupt: the barrier there is that of the mixed layer found, and not of the contact's own crystal and face, and the interface energy includes the heat of that reaction, as far as this thin cell and short search let it go", "the search could add or remove atoms at the chemical potentials given, as if from a reservoir, and the interface energy includes what that gained; had the two crystals been their only source, with pure elements left over, the same cells would give 0.75 J/m², or less if those elements reacted in turn", "the calculated gap is 0.2 to 0.4 eV narrower than the measured one"]}, "run_times": ["structure search with the learned potential PET-MAD, 3 runs (64 to 156 atoms): 431 to 609 s each on 16 vCPUs (AMD EPYC).", "r²SCAN relaxation in our DFT code, 3 runs (64 to 156 atoms): 44 to 476 s each on 16 vCPUs (AMD EPYC, Intel Xeon).", "r²SCAN single point in our DFT code (64 atoms): 200 s on 16 vCPUs (AMD EPYC).", "r²SCAN single point in our DFT code (95 atoms): 181 s on 16 vCPUs (AMD EPYC).", "r²SCAN single point in our DFT code (156 atoms): 192 s on 60 vCPUs (AMD EPYC)."]}